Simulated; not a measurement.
{"formula": "Sr2Au4In3Sn", "space_group": "P-4m2", "property": "optical response and colour of a metal", "method": {"name": "r²SCAN", "program": "dft", "known_error": "In our tests on 21 metals, its reflectance near 633 nm missed the measured one by 4 percentage points in the median, but by 19 to 28 in copper, TiN and AuAl₂, and in an earlier test by 38 in VN."}, "notes": ["The spectrum is that of independent particles, without local fields or spin–orbit coupling. The free electrons' damping isn't calculated, but taken as 0.1 eV. The transitions between bands are smeared by 0.1 eV, and their lifetimes, which would smooth peaks and dips, are left out.", "A reflectance is a flat surface's at normal incidence, and the colour is that of its mirror reflection in daylight. They and ε are means over polarisations. The film is free-standing and has that mean ε, and the sunlight is AM1.5G. The sphere is far smaller than the wavelength, and a value for a range is a mean over photon energy. The dip is the lowest clear local minimum from 390 to 750 nm, and its place is only rough.", "r²SCAN puts the filled d bands of Au too high, so any transitions from them begin too low, in a true metal by some tenths of an eV.", "The lowest plasmon is taken as the first energy at which ε₁ rises through zero with an ε₂ under 2, or under 5 if that zero is sharp. The strongest peak of energy loss can lie far higher. Over 8 eV ε₁ often grazes zero, so the plasmon can be many eV wide, and another zero could have counted. Its energy hasn't been tested against measurement."], "values": {"unscreened_plasma_energy_of_free_electrons_eV": 4.74, "least_unscreened_plasma_energy_over_polarisations_eV": 2.74, "polarisation_of_plasmon_and_onset": "across c", "lowest_plasmon_eV": 10.7, "interband_onset_eV": null, "reflectance_percent": {"450 nm": 59, "550 nm": 68, "633 nm": 72, "650 nm": 72}, "permittivity_at_633_nm": {"ε1": -14, "ε2": 14}, "dip_in_reflectance": {"wavelength_nm": 400, "reflectance_percent": 44}, "interband_ε2": {"0.5 eV": 73, "0.75 eV": 53, "1 eV": 34, "1.25 eV": 34, "1.5 eV": 28, "2 eV": 13, "3 eV": 5.9, "5 eV": 5.1}, "plasmonic_quality_−ε1/ε2_at_633_nm": 1.0, "colour_CIELAB": {"L*": 86, "a*": -1, "b*": 8, "C*": 8}, "sunlight_absorbed_by_an_opaque_piece_percent": 30, "daylight_through_a_10_nm_film_percent": 33, "width_of_hyperbolic_range_eV": 0.0, "absorption_of_a_small_sphere_in_water_um2_per_um3": {"400 to 700 nm": 27, "700 to 1350 nm": 4.0}, "mean_interband_ε2_from_800_to_2500_nm": 43}, "structure": {"cell": {"a": 4.75, "c": 11.137}, "sites": [["Sr", "2g", 0, 0.5, 0.2429], ["Au", "1a", 0, 0, 0], ["Au", "1b", 0.5, 0.5, 0], ["Au", "2g", 0, 0.5, 0.6343], ["In", "1c", 0.5, 0.5, 0.5], ["In", "2g", 0, 0.5, 0.8766], ["Sn", "1d", 0, 0, 0.5]], "relaxed_in": "r²SCAN", "starting_structure": "a calculated one from the Alexandria database"}, "ground_state": {"method": "r²SCAN", "program": "dft", "energy_above_hull_meV_per_atom": 35, "magnetic_order": "none"}, "notes_on_the_results": {"notes": ["The free electrons' plasma energy is 4.74 eV (5.5 across c and 2.7 along c). The plasmon is given for light polarised across c, where the crystal conducts best. With the transitions between bands, the lowest plasmon lies at 10.70 eV, where that polarisation's ε₁ rises through zero and ε₂, with the free electrons' part, is 1.0.", "Up to 8 eV, the mean ε₂ of the transitions between bands has a local peak of 8.0 at 3.2 eV. For light polarised across c, the ε₂ of the transitions between bands is already over 1 at 0.3 eV, the lowest energy that is looked at, so no onset is given. A clear window, in which it stays under 1 just above the plasmon, is looked for only where the plasmon lies under 5 eV.", "At 633 nm, depending on the polarisation, it reflects 74% across c and 67% along c, a contrast of 7 points.", "Between 0.5 and 5 eV, a small sphere of it in water absorbs with its most prominent peak at 2.92 eV, where its cross-section for each volume is 49 μm² per μm³ and ε is −4.8 + 5.6i for the polarisation that absorbs most. By 5 eV that cross-section has risen further, to 84. The sphere's plasmon needs ε₁ near −3.5 and a small ε₂.", "From 2.92 eV to 3.22 eV, ε₁ is negative for one polarisation and positive for another, and that is the widest of several such stretches. But to count as hyperbolic it has to be larger in size than ε₂ in both, and no such range is 0.05 eV wide. Within that stretch it comes nearest at 3.04 eV, where ε is −3.5 + 6.1i across c and 1.6 + 6.9i along c."]}, "run_times": {"this_property": ["r²SCAN single point with independent-particle optics (10 atoms, 256 k-points, 128-point k-mesh for the optics, 158 bands, k·p interpolation between the k-points): 2.4 min on 4 vCPUs (AMD EPYC)."]}}